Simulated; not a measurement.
{"formula": "Ba3Tb2O5Cl2", "space_group": "I4/mmm", "property": "point defect", "of": {"defect": "Cl vacancy"}, "method": {"name": "r²SCAN supercell at one k-point, searched from several starting structures in PBEsol, corrected for its size, and set against HSE06's band edges", "program": "VASP 6.6.1, with our DFT code for the band edges and the permittivity, and pydefect 0.10.1 for the correction", "known_error": "Seven anion vacancies' levels were 0.6 eV from measured ones on average; formation energies were 0.5 eV off for Schottky and Frenkel pairs, nearly all in halides, and a like calculation of neutral oxygen vacancies was 0.8 eV off."}, "notes": ["The remaining notes are on the crystal's structure and ground state.", "Tb is calculated as trivalent, with its 4f electrons held in the core, so their moment and levels are left out. Its PAW file is pslibrary's, regenerated with an added f projector that was set by agreement with VASP.", "Tb's filled 4f level can really lie above the anions' bands, and narrow the gap greatly.", "The gap in r²SCAN is usually too narrow, unless a real 4f level lies inside it."], "caution": "Some of these results are doubtful; see the notes after them.", "values": {"stable_charges": null, "transition_levels": null, "formation_energy_with_fermi_level_at_valence_band_top_eV": null, "formation_energy_with_fermi_level_in_mid_gap_eV": null}, "structure": {"cell": {"a": 4.444, "c": 24.975}, "sites": [["Ba", "2a", 0, 0, 0], ["Ba", "4e", 0, 0, 0.162], ["Tb", "4e", 0, 0, 0.4141], ["O", "2b", 0, 0, 0.5], ["O", "8g", 0, 0.5, 0.0975], ["Cl", "4e", 0, 0, 0.2944]], "relaxed_in": "r²SCAN", "starting_structure": "a calculated one from the Open Quantum Materials Database"}, "ground_state": {"method": "r²SCAN", "program": "our DFT code", "energy_above_hull_meV_per_atom": 6, "magnetic_order_without_4f_moments": "none"}, "notes_on_the_results": {"notes": ["By its imaginary polar vibration the perfect crystal would distort at 0 K, and these numbers are for the undistorted form.", "Charges from +1 to −1 were calculated, in a supercell of 60 atoms whose images lie 9.9 Å apart. There, at one mean-value k-point, away from Γ, VASP relaxed six defect structures with PBEsol, and then, with r²SCAN, the best at each charge that the defect held. A relaxation stops, often at its first step in the second functional, once it is predicted to gain under 4 meV more in the first or 8 meV in the second, and that gain is counted. One that runs out of steps may have up to 50 meV left. The size correction (after Kumagai and Oba) uses a static permittivity taken as 19 to 152 by axis. In our DFT code's perturbation theory with r²SCAN a polar vibration is imaginary, at 57i cm⁻¹, so the crystal has no static permittivity of its own, and that vibration is taken as real and very soft.", "The band edges are HSE06's, by our DFT code, 5.0 eV apart. Aligned by the mean electrostatic potential, HSE06's valence-band top lies 0.76 eV below r²SCAN's, and its conduction-band bottom 0.24 eV above r²SCAN's, whose gap is 3.99 eV with the supercell's settings. The 4f electrons of Tb are held in the core, so any band edge, level or trapping that they would bring is left out. Unless it is said below, a deep level stays put while those edges move, so its depth changes by that edge's shift.", "The defect's levels aren't settled, since the perfect crystal itself gains by the distortion that the defect sets off.", "What follows is what came out all the same, and none of it is settled. Started from the distortion around one of the defect's states, the perfect supercell falls by 0.16 eV in PBEsol, and each state's energy may hold a gain of that kind. As the Fermi level rises through the gap, the defect's charge goes from +1 to 0, then −1. (+1/0) lies 3.78 eV above the valence-band top and 1.22 eV below the conduction-band bottom. (0/−1) lies 4.29 eV above the valence-band top and 0.70 eV below the conduction-band bottom.", "At a charge of +1, its nearest Tb (at first 2.99 Å away) moves about 0.05 Å outwards, its 5 nearest Ba (at first 3.32 Å away) move about 0.1 Å outwards, and its 4 nearest O (at first 3.50 Å away) move about 0.2 Å inwards. At a charge of 0, with one unpaired electron and 72% of the atoms' spin on one Tb and five Ba, its nearest Tb (at first 2.99 Å away) moves by under 0.05 Å on average, its 5 nearest Ba (at first 3.32 Å away) move by under 0.05 Å on average, and its 4 nearest O (at first 3.50 Å away) move about 0.1 Å inwards. At a charge of −1, its nearest Tb (at first 2.99 Å away) moves about 0.1 Å inwards, its 5 nearest Ba (at first 3.32 Å away) move about 0.05 Å inwards, and its 4 nearest O (at first 3.50 Å away) move by 0.1 to 0.4 Å outwards.", "Formation energy, not settled: −1.03 eV with the Fermi level in mid-gap (−3.52 eV at the valence-band top and −0.45 eV at the conduction-band bottom), under the conditions of growth that favour the defect most, with a chemical potential, counted from the element at 0 K, of −4.52 eV for Cl, in equilibrium with elemental Ba, solid Ba₄OCl₆ from the Materials Project, solid BaTb₂O₄ from the Materials Project and solid Ba₂TbO₃Cl (structure by analogy). Under the conditions that favour it least, it costs 2.29 eV more. Where the energy is below zero, the defect would form until it had moved the Fermi level. The competing phases have Tb only as trivalent, so a real phase with another valence could raise the defect's least cost. These energies put the crystal 6 meV per atom above its competing phases of other formulas, which is within the functional's error, so it is taken as level with them, which narrows the chemical potentials' range or fixes them.", "At a charge of 0 the defect can capture a hole from the valence-band top, which frees 3.78 eV. Its luminescence isn't settled, since its levels aren't, so these numbers are only for information. The atoms then move, by 4.2 amu^½ Å in mass-weighted distance, and give 0.97 eV to phonons, so the emission peaks at 2.81 eV. Of that relaxation, 0.49 eV is the correction for the cell's size, mostly for the ions' polarisation beyond it. The motion and its forces are only those within the cell. By the forces that set off that motion, the phonons' mean energy is 34 meV, and so the Huang–Rhys factor is 29. That makes the band 0.43 eV wide at half its height in the cold, and 0.56 eV at 300 K. The two states' parabolas cross 2.0 eV up, which is the classical barrier to capture without light. Any error in HSE06's gap passes into these energies.", "At a charge of −1 at least one starting structure didn't settle, or rearranged the whole cell, and is left out."]}, "run_times": {"this_property": ["Our DFT code, r²SCAN single point (12 atoms, 49 k-points): 8 s on 4 vCPUs (Intel Xeon).", "Our DFT code, HSE06 single point with band energies (12 atoms, 25 k-points, bands at 3 k-points): 52 s on 16 vCPUs (Intel Xeon).", "Our DFT code, r²SCAN single point with band energies (12 atoms, 147 k-points, bands at 4 k-points): 14 s on 4 vCPUs (Intel Xeon).", "Our DFT code, r²SCAN DFPT Γ-point phonons, permittivity and Born charges with their ground state (12 atoms, 49 k-points, 128-point k-mesh for the field's response in a reduced basis, 576-point k-mesh for the sum of the electric susceptibility): 4.2 min on 16 vCPUs (Intel Xeon).", "pydefect, finite-size charge corrections, 7 runs: 2 to 4 s each on 4 vCPUs, summing to 19 s.", "Its runs, timed or not, include those on the perfect crystal, and any on an element, but not those behind its hull of competing phases."]}}